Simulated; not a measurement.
{"formula": "Li6PS5I", "space_group": "Cc", "property": "pair of antisites", "of": {"defect": "I and S on each other's sites", "charge": 0}, "method": {"name": "r²SCAN supercell, relaxed in a fixed cell", "program": "dft", "known_error": "It wasn't checked against measurement; in our tests larger cells changed it by up to 0.52 eV, and may change it by more where the two atoms aren't neighbours or leave their sites."}, "notes": ["Only the neutral defect was calculated, though in a crystal with a gap a charged one may cost less.", "An element's sites are numbered in the order in which the structure lists them.", "The values leave out spin–orbit coupling.", "The remaining notes are on the crystal's structure and ground state.", "The gap in r²SCAN is typically 20 to 30% too narrow, by our tests."], "caution": "The crystal's structure or ground state is in some doubt; see the notes after the results.", "values": {"energy_to_exchange_two_nearby_atoms_eV": null}, "structure": {"cell": {"a": 12.497, "b": 7.227, "c": 12.294, "beta": 109.38}, "sites": [["Li", "4a", 0.0223, -0.0108, 0.001], ["Li", "4a", 0, 0.4906, 0.5], ["Li", "4a", 0.194, 0.0618, 0.2673], ["Li", "4a", 0.1922, 0.4533, 0.2646], ["Li", "4a", 0.2048, 0.3162, 0.0106], ["Li", "4a", 0.4194, 0.2504, 0.6729], ["P", "4a", 0.4572, 0.2546, 0.2397], ["S", "4a", 0.0841, 0.2554, 0.1168], ["S", "4a", 0.1314, 0.2433, 0.8025], ["S", "4a", 0.3973, 0.0197, 0.2933], ["S", "4a", 0.3981, 0.4864, 0.2972], ["S", "4a", 0.405, 0.2591, 0.063], ["I", "4a", 0.2015, 0.266, 0.4827]], "relaxed_in": "r²SCAN", "starting_structure": "a calculated one from the Materials Project"}, "ground_state": {"method": "r²SCAN", "program": "dft", "energy_above_hull_meV_per_atom": 0, "magnetic_order": "none"}, "notes_on_the_results": {"notes": ["Its energy isn't settled. Of the 34 atoms over 5.0 Å away, it moves 1 by more than the 0.5 Å that is allowed. The largest such move is Li's 0.54 Å, so the supercell may be too small for it, or the crystal unstable. In a supercell of 78 atoms that repeats every 12.3 Å, the calculation gave 0.95 eV for the exchange of I–S1 (4.24 Å). A lone swap's energy in this crystal may be very different, so nothing here counts as a value. A learned potential (PET-OMat) gave DFT its first guess.", "The remaining notes are on the crystal's structure and ground state.", "The competing phase LiI in space group P6_3mc has its ions in tetrahedra, and isn't the usual form, which is rock salt.", "Learned potentials relaxed some other structures of this formula and put them higher, and DFT didn't calculate them, so one may still be lower."]}, "run_times": {"this_property": ["The learned potential PET-OMat, relaxations of a supercell with an antisite pair (78 atoms, 15 defect positions): 2.0 min on 16 vCPUs (AMD EPYC).", "r²SCAN relaxation in a fixed cell, 7 runs (78 atoms, 5 k-points): from 23 s (6 steps) to 34 s (8 steps) on 16 vCPUs (AMD EPYC), summing to 3.5 min.", "r²SCAN single point, 16 runs: from 15 s (26 atoms, 54 k-points) to 32 s (78 atoms, 18 k-points) on 16 vCPUs (AMD EPYC), summing to 6.5 min.", "r²SCAN single point (26 atoms, 15 k-points): 14 s on 4 vCPUs (AMD EPYC).", "Together these used 3.2 vCPU-hours.", "Its runs, timed or not, include those on the perfect crystal."]}}